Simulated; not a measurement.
{"formula": "Ag2Cr2AsS6", "space_group": "C2/m", "property": "effective masses", "method": {"name": "r²SCAN without spin–orbit coupling or phonons, as the bare bands' conductivity masses, averaged over each edge's carriers at 300 K", "program": "The DFT code and BoltzTraP2 26.3.1", "known_error": "We have no test on magnets or on bands as narrow as its electrons', whose masses depend strongly on the functional, and whose real carriers often hop as small polarons."}, "notes": ["A carrier's mass is the harmonic mean over directions.", "The distance to the next band is the least at one k-point, among the states within 0.1 eV of the edge.", "The moments are held in their order, which a real crystal may have lost at 300 K. Another order, even of nearly the same energy, can halve or double a heavy mass.", "The remaining notes are on the crystal's structure and ground state.", "r²SCAN can choose the wrong magnetic order, or give one to a crystal that really has none."], "caution": "The crystal's structure or ground state is in some doubt; see the notes after the results.", "structure": {"cell": {"a": 6.128, "b": 10.544, "c": 6.986, "beta": 92.98}, "sites": [["Ag", "4g", 0, 0.1484, 0], ["Cr", "4h", 0, 0.3384, 0.5], ["As", "2c", 0, 0, 0.5], ["S", "4i", 0.3484, 0, 0.6888], ["S", "8j", 0.1605, 0.1715, 0.3155]], "relaxed_in": "r²SCAN", "starting_structure": "a calculated one from the Alexandria database"}, "values": {"electron_mass_mₑ": 4.5, "electron_masses_by_direction_mₑ": {"along b": 3.5, "along a": 3.8, "normal to the ab plane": 9.2}, "electron_density_of_states_mass_mₑ": 4.8, "effective_density_of_conduction_states_at_300_K_per_cm3": 2.7e+20, "distance_to_the_next_conduction_band_of_its_spin_eV": 0.47, "hole_mass_mₑ": 1.4, "hole_masses_by_direction_mₑ": {"along b": 0.74, "along a": 1.4, "normal to the ab plane": 48}, "hole_density_of_states_mass_mₑ": 5.4, "effective_density_of_valence_states_at_300_K_per_cm3": 3.1e+20, "distance_to_the_next_valence_band_of_its_spin_eV": 0.3}, "ground_state": {"method": "r²SCAN", "program": "dft", "energy_above_hull_meV_per_atom": 38, "magnetic_order": "antiferromagnetic"}, "notes_on_the_results": {"notes": ["The magnetic cell is twice as large as the crystal's primitive cell. That folds the bands, so the next band can be the same one, brought from another wavevector.", "The remaining notes are on the crystal's structure and ground state.", "Without a U, the gap in r²SCAN of a compound with moments on an open d shell can be several times too narrow."]}, "run_times": {"this_property": ["r²SCAN single point with band energies, 7 runs (22 atoms, 96 k-points, spin-polarised): from 26 s (bands at 26 k-points) to 1.9 min (bands at 320 k-points) on 16 vCPUs (AMD EPYC), summing to 8.2 min.", "BoltzTraP2, band interpolation and Boltzmann transport (22 atoms, 6 bands, 551 irreducible k-points): 14 s on 4 vCPUs (Intel Xeon).", "Together these used 2.2 vCPU-hours."]}}